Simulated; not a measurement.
{"formula": "K2NaVI6", "space_group": "R-3", "property": "relaxed structure and formation energy", "method": {"name": "r²SCAN+U+rVV10 (U = 1 eV on V)", "program": "our DFT code", "known_error": "On oxides and halides with a U in our tests, it missed measured formation enthalpies by 0.03 eV per atom and volumes by 2% on average. Its competing phases and elements may have used any of our builds. Put on one zero, their energies agreed within 0.13 meV per atom in nine of ten, but about one magnetic run in fifty ended in another state."}, "notes": ["A learned potential took the relaxation's first steps, and DFT finished it. No distortion of lower symmetry was looked for, except any that an order of spins or orbitals brings, so the crystal may be unstable against one.", "The values with spin–orbit coupling rest on a further run, with no atom moved and the spins started along c. All the others leave it out. In our tests on six compounds, our DFT code and VASP differed by 0.01 eV per atom on average in the coupling's effect on the formation energy.", "The hull is built from a list of measured and predicted phases of these elements, in the same method. Most of those were relaxed by a learned potential and then loosely by DFT, which in a few left the potential's cell as it was.", "The energies of the metals with a U, and of O₂, F₂ and Cl₂, each have a shift that is fitted to measured formation enthalpies.", "The formation energy is relative to bcc K, bcc Na, V's fitted energy and solid I₂.", "Our list of phases has no other structure of this formula, so none was compared.", "In our tests on five chlorides and bromides, the gap in r²SCAN with a U was up to 1.5 eV too narrow.", "With spin–orbit coupling a gap in r²SCAN+U+rVV10 is usually too narrow, so it needn't be nearer the real one than the gap without.", "r²SCAN+U+rVV10 can choose the wrong magnetic order, or give one to a crystal that really has none."], "caution": "Some of these results are doubtful; see the notes after them.", "structure": {"cell": {"a": 8.306, "c": 19.033}, "sites": [["K", "6c", 0, 0, 0.2597], ["Na", "3a", 0, 0, 0], ["V", "3b", 0, 0, 0.5], ["I", "18f", 0.0283, 0.4301, 0.2492]], "relaxed_in": "r²SCAN+U+rVV10 (U = 1 eV on V)", "before_relaxation": {"source": "a calculated one from the Alexandria database", "space_group": "R-3", "cell": {"a": 8.418, "c": 19.666}, "sites": [["K", "6c", 0, 0, 0.2683], ["Na", "3a", 0, 0, 0], ["V", "3b", 0, 0, 0.5], ["I", "18f", 0.0333, 0.4335, 0.2478]]}}, "values": {"formation_energy_eV_per_atom": -1.159, "energy_above_hull_meV_per_atom": 49, "band_gap_eV": 0.96, "gap_is_direct": true, "least_direct_gap_eV": 0.96, "density_g_per_cm3": 4.0, "volume_Å3_per_atom": 37.91, "magnetic_order": "ferromagnetic", "kind_of_order_is_decided_in_this_method": false, "net_moment_μB_per_formula_unit": 2.0, "formation_energy_with_spin_orbit_eV_per_atom": -1.145, "band_gap_with_spin_orbit_eV": 0.74, "dimensions_of_bonding": 3, "is_polar": false, "nearest_neighbours_Å": {"V–I": 2.79, "Na–I": 3.13, "K–I": 3.47}, "neighbours": {"K": "9 I (3 at 3.47, 3 at 3.78 and 3 at 4.29 Å) [3 more I at 4.86 Å]", "Na": "6 I at 3.13 Å [NaI₆ octahedron, angles 84 to 96°]", "V": "6 I at 2.79 Å [VI₆ octahedron]", "I": "1 V at 2.79 Å, 1 Na at 3.13 Å and 3 K (1 at 3.47, 1 at 3.78 and 1 at 4.29 Å)"}, "lowest_mixture_of_other_formulas": [{"formula": "KI", "space_group": "Fm-3m", "share_of_atoms": 0.3, "formation_energy_eV_per_atom": -1.693, "structure_is_from": "the Materials Project"}, {"formula": "VI2", "space_group": "P-3m1", "share_of_atoms": 0.3, "formation_energy_eV_per_atom": -0.774, "structure_is_from": "the Materials Project"}, {"formula": "KI3", "space_group": "Pnma", "share_of_atoms": 0.2, "formation_energy_eV_per_atom": -0.867, "structure_is_by_analogy": true}, {"formula": "NaI", "space_group": "Fm-3m", "share_of_atoms": 0.2, "formation_energy_eV_per_atom": -1.472, "structure_is_from": "the Materials Project"}], "energy_above_that_mixture_meV_per_atom": 49}, "notes_on_the_results": {"notes": ["Through its 6 I, Na shares corners with 6 V. Through its 6 I, V shares corners with 6 Na. That count leaves out K.", "The magnetic order is undecided, since the lowest states are too close to rank with confidence. The spins lie 8.0 Å or more apart and hardly couple, so they would be paramagnetic at all but the lowest temperatures.", "The gap depends on the order: in r²SCAN+U+rVV10 and on the same k-points, another state, with opposed spins and no net moment, has a gap that is 0.07 eV wider.", "Occupations of the d shells' natural orbitals, out of 1 for each spin, with U = 1 eV on V: V, majority 0.99 × 2, 0.36 × 2, 0.15 and minority 0.24 × 2, 0.08, 0.05 × 2.", "The electrons with a U may settle in several states, and this is the lowest that a search found in this cell.", "The band gap is direct, at Γ. Both edges of the gap belong to the majority spin."]}, "run_times": {"relaxation_and_ground_state": ["The learned potential PET-OMat, first guess at the structure, which DFT may not use (10 atoms): 9 s on 4 vCPUs (Intel Xeon).", "Our DFT code, r²SCAN+U+rVV10 single point, 6 runs (10 atoms): from 14 s (16 k-points, spin-polarised, light settings) to 32 s (4×4×4 k-mesh, spin-polarised, light settings) on 4 vCPUs (Intel Xeon), summing to 2.1 min.", "Our DFT code, r²SCAN+U+rVV10 single point, 4 runs (spin-polarised): from 15 s (10 atoms, 128 k-points) to 20 s (20 atoms, 32 k-points, light settings) on 16 vCPUs, summing to 72 s.", "Our DFT code, r²SCAN+U+rVV10 search for the lowest filling of the orbitals, 2 runs (10 atoms, 9 k-points, spin-polarised, light settings): 28 s to 1.9 min each on 4 vCPUs (Intel Xeon).", "Our DFT code, r²SCAN+U+rVV10 relaxation, 5 runs (spin-polarised): from 15 s (10 atoms, 5×5×5 k-mesh, 2 steps) to 65 s (20 atoms, 64 k-points, 2 steps) on 16 vCPUs (Intel Xeon), summing to 2.5 min.", "Our DFT code, r²SCAN+U+rVV10 single point with band energies, 3 runs (10 atoms, spin-polarised): from 14 s (50 k-points, bands at 13 k-points) to 34 s (128 k-points, bands at 70 k-points) on 16 vCPUs, summing to 64 s.", "Our DFT code, r²SCAN+U+rVV10+SOC single point with band energies, 2 runs (10 atoms, 50 k-points): 25 s (bands at 13 k-points) and 34 s (with a search for the band edges over many further k-points) on 16 vCPUs (Intel Xeon).", "Together these used 1.8 vCPU-hours."]}}